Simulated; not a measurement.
{"formula": "MoF3", "space_group": "R-3c", "property": "surface energy and band edges", "of": {"face": "(1 0 -1 4)", "termination": "F, with MoF at 1.02 Å beneath it as cut"}, "method": {"name": "r²SCAN+U (U = 2.7 eV on Mo) on a slab, with HSE06 for the band edges that are marked so", "program": "dft", "known_error": "Magnets with a gap are untested, and on ten faces of other crystals ionisation energies were on average 0.8 eV too low in r²SCAN and 0.4 eV off in HSE06, and up to 1.7 and 1.1 too low. No slab in those tests had a U."}, "notes": ["The slab was started in the crystal's magnetic order, and no other was tried at the face.", "The band edges are the crystal's own, and leave out the face's states in the gap.", "The moments are sizes, for each element's outermost atoms, however deep those lie. Each is within a sphere whose radius is about 0.4 of its atom's shortest bond, so a change in that bond at the face changes the value by that alone.", "The cut breaks 10.0 Mo–F (2.06 Å) bonds per nm², for the two new faces together.", "With a U, the d or f electrons at a face may have several states, and no other was sought.", "The slab is bare and stoichiometric. A learned potential (PET-OMat) chose its cut and starting positions, from which r²SCAN+U relaxed it, with its middle held. A reconstruction may have been missed.", "The remaining notes are on the crystal's structure and ground state.", "The gap in r²SCAN+U may be too narrow, but a U on Mo or W can also open a gap in a crystal that is really a metal.", "r²SCAN+U can choose the wrong magnetic order, or give one to a crystal that really has none."], "structure": {"cell": {"a": 5.187, "c": 14.612}, "sites": [["Mo", "6b", 0, 0, 0], ["F", "18e", 0.3591, 0, 0.25]], "relaxed_in": "r²SCAN+U (U = 2.7 eV on Mo)", "starting_structure": "a measured one from the Crystallography Open Database", "slab": {"atoms": 48, "thickness_A": 17.0, "surface_cell": {"a": 5.19, "b": 7.72, "gamma": 90.0}}}, "values": {"surface_energy_J_per_m2": 1.16, "ionisation_energy_eV": 7.49, "electron_affinity_eV": 3.15, "ionisation_energy_hse06_eV": 7.25, "electron_affinity_hse06_eV": 3.23, "gap_at_face_eV": 3.08, "filled_surface_states_above_valence_top_eV": 0.51, "empty_surface_states_below_conduction_bottom_eV": 0.75, "tensile_surface_stress_averaged_over_directions_N_per_m": 0.5, "outer_atoms_move_out_from_slab_middle_A": {"F": 0.21}, "moment_within_spheres_of_topmost_atoms_μB": {"Mo": 1.53}, "their_moment_within_spheres_in_the_crystal_μB": {"Mo": 1.75}}, "ground_state": {"method": "r²SCAN+U", "program": "dft", "energy_above_hull_meV_per_atom": 0, "magnetic_order": "antiferromagnetic"}, "run_times": {"this_property": ["The learned potential PET-OMat, first guess at the structure, which DFT may not use (8 atoms): 9 s on 4 vCPUs (AMD EPYC).", "The learned potential PET-OMat, screening and relaxations of candidate slabs, 3 runs (at most 96 atoms): from 51 s (1 face) to 6.5 min (13 faces) on 16 vCPUs (Intel Xeon), summing to 8.9 min.", "r²SCAN+U relaxation in a fixed cell, 8 runs (spin-polarised, cell with vacuum): from 30 s (32 atoms, 12 k-points, 6 steps) to 2.6 min (48 atoms, 8 k-points, 10 steps) on 16 vCPUs (AMD EPYC), summing to 12 min.", "r²SCAN+U single point, 14 runs (spin-polarised): from 8 s (16 atoms, 56 k-points) to 2.1 min (80 atoms, 12 k-points, cell with vacuum) on 16 vCPUs (AMD EPYC), summing to 9.6 min.", "r²SCAN+U single point (8 atoms, 108 k-points, spin-polarised): 14 s on 4 vCPUs (AMD EPYC).", "r²SCAN+U single point with band energies, 4 runs (spin-polarised, cell with vacuum): from 75 s (48 atoms, 12 k-points, bands at 29 k-points) to 6.1 min (80 atoms, 12 k-points, bands at 29 k-points) on 16 vCPUs (AMD EPYC), summing to 13 min.", "r²SCAN+U single point with band energies (8 atoms, 4×4×4 k-mesh, bands at 1 k-point, spin-polarised): 6 s on 4 vCPUs (AMD EPYC).", "HSE06 single point with band energies (8 atoms, 4×4×4 k-mesh, bands at 1 k-point, spin-polarised): 17 s on 16 vCPUs (AMD EPYC).", "PBEsol+U single point (8 atoms, 25 k-points, spin-polarised): 6 s on 4 vCPUs (AMD EPYC).", "HSE06 single point, 5 runs (spin-polarised): from 23 s (8 atoms, 4×4×4 k-mesh) to 33 min (48 atoms, 6 k-points, cell with vacuum) on 16 vCPUs (AMD EPYC), summing to 1.8 h.", "Together these used 40 vCPU-hours.", "These runs were for 4 cuts of its faces together."]}}